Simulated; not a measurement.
{"formula": "Cs4ZnSb2", "space_group": "R-3m", "property": "spin–orbit splittings at the band edges", "method": {"name": "r²SCAN with spin–orbit coupling", "program": "dft", "known_error": "In our tests on 11 semiconductors with no atom heavier than tellurium, r²SCAN's split-off energies were typically 5% under the measured ones (in Carrier and Wei, arXiv:cond-mat/0403409), while its gaps are usually too narrow, and its spin splittings have had only one test against measurement (Sakano et al., arXiv:1205.3005)."}, "notes": ["The bands, and so the gap, were made self-consistent with spin–orbit coupling, with no atom moved.", "The crystal has an inversion, which with time reversal keeps every level twofold, so no band's spins are split.", "Coordinates of k are in the reciprocal axes of the conventional cell.", "The remaining notes are on the crystal's structure and ground state.", "The gap in r²SCAN+rVV10 is typically 20 to 30% too narrow, by our tests."], "values": {"r²SCAN_gap_without_the_coupling_eV": 1.32, "r²SCAN_gap_with_the_coupling_eV": 1.29, "valence_top_at": "zone-boundary point k = (0.5, 0, 0.5)", "conduction_bottom_at": "Γ", "valence_spin_splitting_meV": 0, "valence_spin_splitting_coefficient_α_eV_Å": 0, "conduction_spin_splitting_meV": 0, "conduction_spin_splitting_coefficient_α_eV_Å": 0}, "structure": {"cell": {"a": 6.429, "c": 30.19}, "sites": [["Cs", "6c", 0, 0, 0.2076], ["Cs", "6c", 0, 0, 0.3693], ["Zn", "3a", 0, 0, 0], ["Sb", "6c", 0, 0, 0.0817]], "relaxed_in": "r²SCAN+rVV10", "starting_structure": "a calculated one from the Open Quantum Materials Database"}, "ground_state": {"method": "r²SCAN+rVV10", "program": "dft", "energy_above_hull_meV_per_atom": 0, "magnetic_order": "none"}, "notes_on_the_results": {"notes": ["Without the coupling, neither edge is a threefold level that lies clear of the other bands, so no split-off energy is given."]}, "run_times": {"this_property": ["r²SCAN single point, 2 runs (7 atoms): 7 s (36 k-points) and 10 s (108 k-points) on 4 vCPUs (AMD EPYC).", "r²SCAN single point with band energies, 2 runs (7 atoms, 36 k-points): 12 s (bands at 19 k-points) and 17 s (bands at 40 k-points) on 4 vCPUs (Intel Xeon).", "r²SCAN+SOC single point with band energies (7 atoms, 36 k-points, with a search for the band edges over many further k-points): 7 s on 16 vCPUs (AMD EPYC).", "Together these used 4.9 vCPU-minutes."]}}